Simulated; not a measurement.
{"formula": "Mg2AsN3", "space_group": "Cmc2_1", "property": "point defect", "of": {"defect": "N on As's site"}, "method": {"name": "r²SCAN supercell at one k-point, searched from several starting structures in PBEsol, relaxed in VASP, given its energies by single points in our DFT code, corrected for its size, and set against HSE06's band edges", "program": "VASP 6.6.1 for the supercells' structures, with our DFT code for their energies, our DFT code for the band edges and the permittivity, and pydefect 0.10.1 for the correction", "known_error": "This sort of defect wasn't checked systematically, but donors' levels deeper than 0.1 eV were 0.4 eV from measured ones on average, and anion vacancies' 0.6 eV, and localised holes were up to 0.8 eV too deep; formation energies were 0.5 eV off for Schottky and Frenkel pairs, nearly all in halides, and a like calculation of neutral oxygen vacancies was 0.8 eV off. All those tests but the oxygen vacancies' had VASP's energies for the supercells, and not our DFT code's. The cells weren't relaxed again in our DFT code, which would usually change the energies only slightly. A capture's relaxation and emission peak are more sensitive to that."}, "notes": ["Charges from +4 to −4 were calculated, in a supercell of 72 atoms whose images lie 9.9 Å apart. There, at one mean-value k-point, away from Γ, VASP relaxed 39 defect structures with PBEsol, and then, with r²SCAN, the best at each charge that the defect held. A relaxation stops, often at its first step in the second functional, once it is predicted to gain under 4 meV more in the first or 8 meV in the second, and that gain is counted. One that runs out of steps may have up to 50 meV left. The size correction (after Kumagai and Oba) uses a static permittivity of 7.6 to 10.5 by axis.", "The remaining notes are on the crystal's structure and ground state.", "The gap in r²SCAN is typically 20 to 30% too narrow, by our tests."], "caution": "Some of these results are doubtful; see the notes after them.", "structure": {"cell": {"a": 9.93, "b": 5.745, "c": 5.036}, "sites": [["Mg", "8b", 0.1661, 0.163, 0], ["As", "4a", 0, 0.3334, 0.5005], ["N", "4a", 0, 0.3675, 0.8674], ["N", "8b", 0.1494, 0.1884, 0.4138]], "relaxed_in": "r²SCAN", "starting_structure": "a calculated one, made by putting other elements into a structure from the Materials Project or the Crystallography Open Database and relaxing it with the learned potential PET-OMat"}, "values": {"host_band_gap_eV": 4.1, "stable_charges": null, "transition_levels": [{"charges": "+4/+3", "above_valence_band_eV": null, "below_conduction_band_eV": null}, {"charges": "+3/+2", "above_valence_band_eV": null, "below_conduction_band_eV": null}, {"charges": "+2/+1", "above_valence_band_eV": null, "below_conduction_band_eV": null}, {"charges": "+1/0", "above_valence_band_eV": null, "below_conduction_band_eV": null}, {"charges": "0/-1", "above_valence_band_eV": 3.08, "below_conduction_band_eV": 1.03}, {"charges": "-1/-2", "above_valence_band_eV": 3.35, "below_conduction_band_eV": 0.76}], "formation_energy_with_fermi_level_at_valence_band_top_eV": {"+4": null, "+3": null, "+2": null, "+1": 4.11, "0": 5.64, "-1": 8.72, "-2": 12.06, "-3": 16.3, "-4": null}, "formation_energy_with_fermi_level_in_mid_gap_eV": 5.64, "growth_for_these_energies": {"chemical_potentials_from_elements_at_0_K_eV": {"N": -0.41, "As": -0.05}, "in_equilibrium_with": ["solid MgAs₄ from the Materials Project", "solid Mg₃AsN from the Materials Project"]}, "unpaired_electrons": {"+4": null, "+3": null, "+2": 0, "+1": 1, "0": 0, "-1": 1, "-2": 0}, "capture_of_a_carrier": {"charge_before": 1, "captures": "electron", "zero_phonon_line_eV": 2.57, "relaxation_energy_eV": 0.71, "mean_phonon_energy_meV": 73, "huang_rhys_factor": null, "classical_barrier_to_nonradiative_capture_eV": 1.23, "emission_peak_if_radiative_eV": 1.87, "emission_width_at_300_K_eV": 0.57}}, "ground_state": {"method": "r²SCAN", "program": "our DFT code", "energy_above_hull_meV_per_atom": 0, "magnetic_order": "none"}, "notes_on_the_results": {"notes": ["Aligned by the mean electrostatic potential, HSE06's valence-band top lies 0.63 eV below r²SCAN's, and its conduction-band bottom 0.19 eV above r²SCAN's, whose gap is 3.28 eV with the supercell's settings. Unless it is said below, a deep level stays put while those edges move, so its depth changes by that edge's shift.", "The formation energies and levels are from single points in our DFT code with r²SCAN, at the same k-point, on the structures that VASP relaxed: the perfect cell's and the defect's at charges of +4, +3, +2, +1, 0, −1, −2, −3 and −4, and also as the trapped hole distorts it. The elements' energies are our DFT code's too, as the chemical potentials are. The structures, the spins, the orbitals that decide which states count and the relaxation that follows a capture are VASP's. So are r²SCAN's own gap and band edges above.", "At the level (+1/0) the hole is localised on a single N (one with 2 As and 2 Mg neighbours). Its energy is taken from the orbital that it empties, in the distorted cell with that orbital filled, since r²SCAN would spread it out, and moves with the valence-band top from r²SCAN to HSE06.", "At a charge of 0, it has 3 N at 1.32 to 1.46 Å, where As had 4 N at 1.76 to 1.86 Å (of which 1 N is now 3.11 Å away), and lies 0.5 Å off the site, and one N atom has moved 0.7 Å away from the defect's site. At a charge of −1, with one unpaired electron and 53% of the atoms' spin on one N, it has 3 N at 1.40 to 1.45 Å, where As had 4 N at 1.76 to 1.86 Å (of which 1 N is now 3.01 Å away), and lies 0.5 Å off the site, and one N atom has moved 0.7 Å away from the defect's site. At a charge of −2, it has 2 N at 1.36 Å, where As had 4 N at 1.76 to 1.86 Å (of which 2 N are now 2.51 Å away), and lies 0.4 Å off the site. At a charge of +3, with one unpaired electron and 87% of the atoms' spin on five N, it has 2 N at 1.36 to 1.39 Å, where As had 4 N at 1.76 to 1.86 Å (of which 2 N are now 2.02 to 2.64 Å away), and lies 0.8 Å off the site, and one N atom has moved 1.8 Å off its site, and two N have formed a bond of 1.16 Å. At a charge of +4, it has 3 N at 1.28 to 1.91 Å, where As had 4 N at 1.76 to 1.86 Å (of which 1 N is now 2.47 Å away), and lies 0.7 Å off the site, and one N atom has moved 1.8 Å off its site, and two N have formed a bond of 1.16 Å. At a charge of +1 the defect has the localised hole. 72% of its orbital is on one N, with 9% on another N nearby. The first N's 2 bonds to As, of 1.78 to 2.20 Å, lengthen by between 0.02 and 0.60 Å, and its 2 bonds to Mg, of 2.01 Å, lengthen by 0.05 Å. The N moves 0.38 Å relative to those neighbours. A bond breaks between one As and one N, which part from 2.20 to 2.80 Å.", "By these energies the crystal can't form from N₂ at 1000 K and 1 bar (−1.03 eV for N), so the growth that needs the least of that gas is taken, whether or not it is the best.", "At a charge of +1 the defect can capture an electron from the conduction-band bottom, which frees 2.57 eV. The atoms then move, by 3.2 amu^½ Å in mass-weighted distance, and give 0.71 eV to phonons, so the emission peaks at 1.87 eV. Of that relaxation, 0.22 eV is the correction for the cell's size, mostly for the ions' polarisation beyond it. The motion and its forces are only those within the cell. By the forces that set off that motion, the phonons' mean energy is 73 meV, and so the Huang–Rhys factor is 9.6. That makes the band 0.54 eV wide at half its height in the cold, and 0.57 eV at 300 K. The two states' parabolas cross 1.2 eV up, which is the classical barrier to capture without light. Any error in HSE06's gap passes into these energies. Stiff modes rule the phonons' mean energy, and far softer ones the atoms' motion, so that Huang–Rhys factor can't be trusted. In our tests in GaN, this method's emission peaks were 0.15 to 0.9 eV too low.", "The closed shell at a charge of +2 came out unstable beside a stable open one, from whose structure it wasn't started. So a lower form or spin of it may have been missed, and its energy and levels aren't settled.", "These numbers aren't settled, and are only for information. With the Fermi level at the valence-band top, the formation energy came out at 3.83 eV at a charge of +2.", "The size correction reaches 3.9 eV, so the energy at a charge of +4, +3, −3 and −4 is less sure. Its structure at a charge of +2 isn't described here, and may differ by bonds that are broken or made. An electron that might trap itself beside it wasn't sought. This N has no valence electron left to give once the defect's charge is 0, so at +4 the further holes are on the host's atoms. Only the nearest neighbours are listed, so longer bonds may be left out. HSE06 often makes so wide a gap too narrow, by a few tenths of an eV or, in the widest, by over 2 eV, so levels may lie further from one edge or both than is given, and one just inside the true gap may be missed. The edges' error also passes into the formation energies of charged states, and of those with a shallow or localised carrier.", "At one or more charges, the potentials at the distant atoms, on which the correction for the supercell's size is aligned, disagree among themselves. So that correction is unusually uncertain there, and the values that it's likeliest to spoil aren't given.", "With two or more holes, this defect may have a lower structure than the search found, since the atoms around it can then bond or move in more ways than were tried. So the values that this is likeliest to change aren't given, and the others are for the structures that were found."]}, "run_times": {"this_property": ["Our DFT code, r²SCAN single point (12 atoms, 72 k-points): 6 s on 4 vCPUs (Intel Xeon 6975P-C).", "Our DFT code, HSE06 single point with band energies (12 atoms, 36 k-points, bands at 3 k-points): 38 s on 16 vCPUs (Intel Xeon).", "Our DFT code, r²SCAN single point with band energies (12 atoms, 126 k-points, bands at 4 k-points): 8 s on 4 vCPUs (AMD EPYC 9R14).", "Our DFT code, r²SCAN DFPT Γ-point phonons, permittivity and Born charges with their ground state (12 atoms, 72 k-points, further k-points of its own for the field's response): 28 s on 16 vCPUs (AMD EPYC).", "pydefect, finite-size charge corrections, 54 runs: 2 to 4 s each on 4 vCPUs (Intel Xeon), summing to 2.0 min.", "Our DFT code, r²SCAN single point, 11 runs (72 atoms, 1 k-point): from 17 s to 39 s (spin-polarised, charged cell) on 4 vCPUs (Intel Xeon), summing to 5.0 min.", "Our DFT code, r²SCAN single point with band energies (12 atoms, 126 k-points, bands at 16 k-points): 14 s on 4 vCPUs (Intel Xeon).", "Its runs, timed or not, include those on the perfect crystal, and any on an element, but not those behind its hull of competing phases."]}}